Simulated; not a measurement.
{"formula": "Pb2NbO2(SeO3)2Cl", "space_group": "P2_1", "property": "second-order optical susceptibility", "method": {"name": "r²SCAN perturbation theory to third order, for the electrons at low frequency with the ions held", "program": "The DFT code, with our own scripts for the figures over directions", "known_error": "In our tests on 17 crystals with gaps over 1.5 eV in r²SCAN, a main entry was typically 15% from the one measured with infrared light and at worst 3 times it, in NaNO₂, and small entries were far rougher."}, "notes": ["The response has local fields but no excitons, and keeps r²SCAN's own gap, which is about 2.8 eV on its k-mesh, though a mesh can miss the band edges.", "d is half of χ⁽²⁾, in Voigt's notation with x along a, y along b and z normal to both. Symmetry, and Kleinman's at low frequency, gives the entries that aren't listed, and all change sign in the inverted crystal.", "A powder's d is Kurtz and Perry's root mean square over orientations, which ignores phase matching. The largest d is a size, without its sign.", "Miller's ratio is the powder's d over the cube of the mean linear susceptibility.", "Where a cation has a lone pair, as Pb, Bi and Sn can, r²SCAN can greatly overstate the polar distortion, as it did in PbTiO₃ and Sn₂P₂S₆.", "The tests that give the known error had no compound of Pb.", "The values leave out spin–orbit coupling.", "The remaining notes are on the crystal's structure and ground state.", "The gap in r²SCAN is typically 20 to 30% too narrow, by our tests."], "structure": {"cell": {"a": 8.656, "b": 5.429, "c": 10.803, "beta": 112.31}, "sites": [["Pb", "2a", 0.1837, 0, 0.202], ["Pb", "2a", 0.3122, 0.4523, 0.5213], ["Nb", "2a", 0.342, 0.4465, 0.9302], ["Se", "2a", 0.1142, 0.9479, 0.7932], ["Se", "2a", 0.483, 0.4443, 0.2715], ["Cl", "2a", 0.1421, 0.9306, 0.4523], ["O", "2a", 0.0918, 0.3998, 0.2654], ["O", "2a", 0.1262, 0.2184, 0.8807], ["O", "2a", 0.1759, 0.7344, 0.923], ["O", "2a", 0.3185, 0.3815, 0.1267], ["O", "2a", 0.3289, 0.505, 0.7648], ["O", "2a", 0.421, 0.6967, 0.3339], ["O", "2a", 0.4383, 0.2198, 0.3672], ["O", "2a", 0.4695, 0.1415, 0.9637]], "relaxed_in": "r²SCAN", "starting_structure": "a measured one from the Crystallography Open Database"}, "values": {"powder_d_pm_per_V": 0.99, "largest_d_with_pump_and_harmonic_polarised_alike_pm_per_V": 1.58, "light_polarised_for_that_d": "at θ = 52° from z and φ = 103° from x", "d_pm_per_V": {"d22": -1.33, "d23": -0.96, "d14": 0.24, "d16": -0.19}, "refractive_indices_for_light_polarised": {"at θ = 71° from z and φ = 180° from x": 1.945, "at θ = 19° from z and φ = 0° from x": 2.077, "along b": 2.146}, "miller_ratio_pm_per_V": 0.029}, "ground_state": {"method": "r²SCAN", "program": "dft", "energy_above_hull_meV_per_atom": 0, "magnetic_order": "none"}, "run_times": {"this_property": ["r²SCAN DFPT Raman tensors and χ⁽²⁾ with their ground state (28 atoms, 45 k-points, further k-points of its own for the field's response): 7.9 min on 16 vCPUs (Intel Xeon)."]}}